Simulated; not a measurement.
{"formula": "BaAgSeF", "space_group": "P4/nmm", "property": "Bader charges", "method": {"name": "r²SCAN, with Bader's analysis of the density", "program": "our DFT code", "known_error": "In our tests on over 100 crystals, our DFT code's and VASP's mean charges of an element differed by 0.01 e in the median, and by about 0.3 e at most, in perchlorates, where our DFT code's match a calculation with all the electrons."}, "notes": ["A Bader charge is not an oxidation state: in a salt it's usually smaller, and in an alloy it also counts how the atoms share the space.", "Our own script averages the atoms' charges, and gives any maximum of the density on a bond between two like atoms of a non-metal or metalloid to those atoms.", "The remaining notes are on the crystal's structure and ground state.", "r²SCAN puts Cu's and Ag's filled d levels too high, so such a compound's gap is typically 0.6 to 1.1 eV too narrow, and can close."], "structure": {"origin_choice": 2, "cell": {"a": 4.354, "c": 9.489}, "sites": [["Ag", "2a", 0.75, 0.25, 0], ["Ba", "2c", 0.25, 0.25, 0.3411], ["Se", "2c", 0.25, 0.25, 0.8185], ["F", "2b", 0.75, 0.25, 0.5]], "relaxed_in": "r²SCAN", "starting_structure": "a calculated one from the Materials Project"}, "values": {"mean_charges_e": {"Ag": 0.24, "Ba": 1.59, "Se": -0.98, "F": -0.86}, "mean_basin_volumes_Å3": {"Ag": 20.2, "Ba": 24.7, "Se": 30.1, "F": 14.9}}, "ground_state": {"method": "r²SCAN", "program": "our DFT code", "energy_above_hull_meV_per_atom": 0, "magnetic_order": "none"}, "run_times": {"this_property": ["Our DFT code, r²SCAN single point with Bader charges (8 atoms, 216 k-points): 6 s on 4 vCPUs (AMD EPYC)."]}}